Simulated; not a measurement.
{"formula": "MnCoZnGa", "space_group": "I-42m", "property": "plasma frequency and Fermi velocity", "method": {"name": "r²SCAN", "program": "The DFT code and BoltzTraP2 26.3.1", "known_error": "In our tests on 28 metals, its plasma frequencies missed the measured ones by 13% in the median and were mostly too high, most of all in the magnets Fe and FeSn, at 1.7 and 2.6 times the measured."}, "notes": ["BoltzTraP2 interpolated the bands from 105 irreducible k-points. The sums over the Fermi surface are at 300 K, without spin–orbit coupling. The plasma frequency is Drude's, unscreened. All electrons are taken to have one mean free path λ, which isn't calculated. Correlations that make electrons heavier are left out.", "These are the figures of the magnetic order that is given, and can change much with that order.", "The remaining notes are on the crystal's structure and ground state.", "r²SCAN puts the magnetic metals Cr, Fe and Co too low in energy beside many of their compounds, so one that has been made can seem unstable, most of all where that element is among its competing phases.", "r²SCAN can give a metal moments that are too large, or that the real one lacks, and can choose the wrong order."], "structure": {"cell": {"a": 6.01, "c": 11.38}, "sites": [["Mn", "4c", 0, 0.5, 0], ["Mn", "4e", 0, 0, 0.2377], ["Co", "2a", 0, 0, 0], ["Co", "2b", 0, 0, 0.5], ["Co", "4d", 0, 0.5, 0.25], ["Zn", "8i", 0.2435, 0.2435, 0.3745], ["Ga", "8i", 0.2435, 0.2435, 0.6258]], "relaxed_in": "r²SCAN", "starting_structure": "a calculated one from the Open Quantum Materials Database"}, "values": {"plasma_frequency_eV": 3.3, "rms_fermi_velocity_1e5_m_per_s": 4.0, "resistivity_times_mean_free_path_1e-16_ohm_m2": 20.6, "lowest_plasma_frequency_eV": 2.8, "highest_plasma_frequency_eV": 3.53, "resistivity_times_mean_free_path_along_best_axis_1e-16_ohm_m2": 18.9, "resistivity_times_mean_free_path_along_worst_axis_1e-16_ohm_m2": 25.1, "spin_polarisation_of_current_percent": 36}, "ground_state": {"method": "r²SCAN", "program": "dft", "energy_above_hull_meV_per_atom": 77, "magnetic_order": "ferrimagnetic"}, "notes_on_the_results": {"notes": ["The plasma frequency is 3.53 eV in the ab plane and 2.80 along c, with a root mean square of 3.30.", "The resistivity times λ is 18.9 × 10⁻¹⁶ Ω m² in the ab plane and 25.1 along c, with a harmonic mean of 20.6.", "The mean plasma frequency is 2.73 eV for the majority spin and 1.86 eV for the minority spin, which add in squares. In these sums the two spins have 0.14 and 0.20 states per eV and atom, with root-mean-square velocities of 5.20 and 2.92 × 10⁵ m/s. With one relaxation time, the current's spin polarisation is 36%, in favour of the majority spin.", "The remaining notes are on the crystal's structure and ground state.", "The crystal's relaxation began in space group F-43m with 4 atoms in the primitive cell, and didn't keep that symmetry."]}, "run_times": {"this_property": ["r²SCAN single point with band energies, 3 runs (16 atoms, 432 k-points, spin-polarised): from 25 s (bands at 46 k-points) to 82 s (bands at 320 k-points) on 16 vCPUs (AMD EPYC), summing to 2.4 min.", "BoltzTraP2, band interpolation and Boltzmann transport, 2 runs (16 atoms, 12 bands): 8 s (105 irreducible k-points) and 11 s (46 irreducible k-points) on 4 vCPUs (Intel Xeon).", "Together these used 40 vCPU-minutes."]}}